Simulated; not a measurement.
{"formula": "RhTi6S12", "space_group": "C2/m", "property": "optical response and colour of a metal", "method": {"name": "r²SCAN", "program": "dft", "known_error": "In our tests on 21 metals, its reflectance near 633 nm missed the measured one by 4 percentage points in the median, but by 19 to 28 in copper, TiN and AuAl₂, and in an earlier test by 38 in VN."}, "notes": ["The spectrum is that of independent particles, without local fields or spin–orbit coupling. The free electrons' damping isn't calculated, but taken as 0.1 eV. The transitions between bands are smeared by 0.1 eV, and their lifetimes, which would smooth peaks and dips, are left out.", "A reflectance is a flat surface's at normal incidence, and the colour is that of its mirror reflection in daylight. They and ε are means over polarisations. The film is free-standing and has that mean ε, and the sunlight is AM1.5G. The sphere is far smaller than the wavelength, and a value for a range is a mean over photon energy.", "The lowest plasmon is taken as the first energy at which ε₁ rises through zero with an ε₂ under 2, or under 5 if that zero is sharp. The strongest peak of energy loss can lie far higher."], "values": {"unscreened_plasma_energy_of_free_electrons_eV": 1.77, "least_unscreened_plasma_energy_over_polarisations_eV": 1.44, "polarisation_of_plasmon_and_onset": "in the direction in which the crystal conducts best", "lowest_plasmon_eV": 7.86, "interband_onset_eV": null, "reflectance_percent": {"450 nm": 35, "550 nm": 35, "633 nm": 39, "650 nm": 41}, "permittivity_at_633_nm": {"ε1": 3.7, "ε2": 11}, "interband_ε2": {"0.5 eV": 31, "0.75 eV": 18, "1 eV": 12, "1.25 eV": 12, "1.5 eV": 13, "2 eV": 11, "3 eV": 7.3, "5 eV": 8.8}, "colour_CIELAB": {"L*": 66, "a*": 3, "b*": 1, "C*": 3}, "sunlight_absorbed_by_an_opaque_piece_percent": 60, "daylight_through_a_10_nm_film_percent": 41, "width_of_hyperbolic_range_eV": 0.0, "absorption_of_a_small_sphere_in_water_um2_per_um3": {"400 to 700 nm": 16, "700 to 1350 nm": 6.5}, "mean_interband_ε2_from_800_to_2500_nm": 15}, "structure": {"cell": {"a": 12.867, "b": 10.227, "c": 5.914, "beta": 117.04}, "sites": [["Rh", "2a", 0, 0, 0], ["Ti", "4i", 0.2595, 0, 0.2605], ["Ti", "8j", 0.2498, 0.1666, 0.7454], ["S", "4i", 0.1248, 0, 0.4546], ["S", "4i", 0.3733, 0, 0.0337], ["S", "8j", 0.1245, 0.3316, 0.4573], ["S", "8j", 0.1275, 0.1652, 0.9639]], "relaxed_in": "r²SCAN", "starting_structure": "a guess, made by putting other elements into another crystal's structure, and relaxing or resizing it with learned potentials"}, "ground_state": {"method": "r²SCAN", "program": "dft", "energy_above_hull_meV_per_atom": 1, "magnetic_order": "none"}, "notes_on_the_results": {"notes": ["The free electrons' plasma energy is 1.77 eV (1.9 along b, 1.9 at 16° from a and 1.4 at 43° from c). The plasmon is given for light polarised in the direction in which the crystal conducts best. That polarisation's ε₁ first rises through zero at 0.86 eV, but with an ε₂ of 15 that is too damped to count as a plasmon. The lowest zero that is sharp, or has little loss, is the plasmon at 7.86 eV.", "Up to 8 eV, the mean ε₂ of the transitions between bands has a local peak of 11 at 4.4 eV. For light polarised in the direction in which the crystal conducts best, the ε₂ of the transitions between bands is already over 1 at 0.3 eV, the lowest energy that is looked at, so no onset is given. A clear window, in which it stays under 1 just above the plasmon, is looked for only where the plasmon lies under 5 eV.", "At 633 nm, by axis, ε is 2.4 + 13i along b, 3.7 + 10i at 11° from a and 5.1 + 10i at 38° from c. Depending on the polarisation, the reflectance runs from 32 to 44%, a contrast of 12 points.", "The absorption of a small sphere of it in water has no strong, clear peak between 0.5 and 5 eV, but rises to 51 μm² per μm³ by 5 eV. The sphere's plasmon needs ε₁ near −3.5 and a small ε₂.", "From 5.05 eV to 5.91 eV, ε₁ is negative for one polarisation and positive for another, and that is the widest of several such stretches. But to count as hyperbolic it has to be larger in size than ε₂ in both, and no such range is 0.05 eV wide. Within that stretch it comes nearest at 5.58 eV, where ε is −0.82 + 7.4i along c and 0.81 + 7.3i perpendicular to the bc plane."]}, "run_times": {"this_property": ["r²SCAN single point with independent-particle optics (19 atoms, 180 k-points, 90-point k-mesh for the optics, 218 bands, k·p interpolation between the k-points): 63 s on 16 vCPUs (AMD EPYC)."]}}